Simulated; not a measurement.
{"formula": "SrFeO3", "space_group": "Pm-3m", "property": "plasma frequency and Fermi velocity", "method": {"name": "r²SCAN+U (U = 2.5 eV on Fe)", "program": "The DFT code and BoltzTraP2 26.3.1", "known_error": "In our tests on 28 metals, its plasma frequencies missed the measured ones by 13% in the median and were mostly too high, most of all in the magnets Fe and FeSn, at 1.7 and 2.6 times the measured."}, "notes": ["BoltzTraP2 interpolated the bands from 140 irreducible k-points. The sums over the Fermi surface are at 300 K, without spin–orbit coupling. The plasma frequency is Drude's, unscreened. All electrons are taken to have one mean free path λ, which isn't calculated. Correlations that make electrons heavier are left out.", "These figures depend on the U, and this method can leave a real Mott insulator metallic.", "These are the figures of the magnetic order that is given, and can change much with that order.", "The remaining notes are on the crystal's structure and ground state.", "r²SCAN+U can choose the wrong magnetic order, or give one to a crystal that really has none."], "caution": "The crystal's structure or ground state is in some doubt; see the notes after the results.", "structure": {"cell": {"a": 3.85}, "sites": [["Sr", "1a", 0, 0, 0], ["Fe", "1b", 0.5, 0.5, 0.5], ["O", "3c", 0, 0.5, 0.5]], "relaxed_in": "r²SCAN+U (U = 2.5 eV on Fe)", "starting_structure": "a calculated one from the Materials Project"}, "values": {"plasma_frequency_eV": 3.49, "rms_fermi_velocity_1e5_m_per_s": 7.13, "resistivity_times_mean_free_path_1e-16_ohm_m2": 29.6, "spin_polarisation_of_current_percent": 100}, "ground_state": {"method": "r²SCAN+U", "program": "dft", "energy_above_hull_meV_per_atom": 0, "magnetic_order": "ferromagnetic"}, "notes_on_the_results": {"notes": ["The mean plasma frequency is 3.49 eV for the majority spin and 0.02 eV for the minority spin, which add in squares. In these sums the two spins have 0.10 and 0.00 states per eV and atom. With one relaxation time, the current's spin polarisation is 100%, in favour of the majority spin.", "The remaining notes are on the crystal's structure and ground state.", "The Fe ions lie on a symmetry axis and, by a rough count from the net moment, may have their d level partly filled, and no run started from a Jahn–Teller distortion that alternates from ion to ion. So r²SCAN+U could have missed a gap that needs such a distortion, or an order of the orbitals or charges.", "The crystal comes out as a metal with its U, which suits insulators: a U favours moments, and an order of charges or orbitals that would open a gap can be missed."]}, "run_times": {"this_property": ["r²SCAN+U single point with band energies, 2 runs (5 atoms, 2,048 k-points, spin-polarised): 16 s (bands at 60 k-points) and 23 s (bands at 140 k-points) on 4 vCPUs (Intel Xeon).", "r²SCAN+U single point with band energies (5 atoms, 2,048 k-points, bands at 320 k-points, spin-polarised): 9 s on 16 vCPUs (Intel Xeon).", "BoltzTraP2, band interpolation and Boltzmann transport, 2 runs (5 atoms): 7 s (5 bands, 60 irreducible k-points) and 10 s (8 bands, 140 irreducible k-points) on 4 vCPUs (AMD EPYC).", "Together these used 6.1 vCPU-minutes."]}}